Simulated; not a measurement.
{"material": "perovskite GdAlO₃, stress-free", "wanted": "its permittivity, soft modes and gap, as a capacitor's dielectric", "series": ["perovskite AAlO₃, stress-free: A changes", "perovskite GdMO₃, stress-free: M changes"], "method": "Plane-wave PAW DFT in VASP 6.6.1 (a patched build, r10), at 0 K and without spin, in a neutral periodic cell, Gd₄Al₄O₁₂. It has a cutoff of 600 eV, mostly the GW potentials, a correction for Pulay stress, and 16 k-points, moved a quarter of a step off Γ. The 4f shell of Gd is held in the core. The learned potential PET-MAD searched for distortions from 34 shaken starts, and PBEsol relaxed its lowest minimum. Each functional relaxed the atoms and the lattice itself, and went on downhill wherever a vibration at Γ was unstable, alone or with a strain, whose stiffness was taken from the learned potential. So only distortions with this cell's period were tried. Force constants are by central differences: along all 57 directions in PBEsol, and along the soft and polar ones (6 in r²SCAN+rVV10 and 5 in the LDA) in the others, with PBEsol's between the rest. Optical permittivities and Born charges are by perturbation theory, which VASP doesn't have for meta-GGAs. So each permittivity that is labelled r²SCAN+rVV10 has that functional's structure and forces, but PBEsol's optical part and Born charges on that structure. For fields of 1 MV/cm, the atoms are relaxed at fixed strain under the field's forces on their zero-field Born charges, with the symmetry that the field leaves. Gaps are on a finer mesh through Γ. A hybrid's is for the r²SCAN+rVV10 structure, as PBEsol's gap there plus the hybrid's change from it on a coarse mesh. The dielectric-dependent hybrid is PBE0 with its share of exact exchange set to 1 over PBEsol's mean optical permittivity there.", "definitions": "Permittivities are relative and at fixed strain, for one domain with classical ions at 0 K, and have no part from moving walls, hopping defects or carriers. a, b and c are the conventional axes of the ideal perovskite structure, as this cell deforms them. Where it shears them, values along a, b and c are along the three perpendicular directions that lie nearest to them. A mean is a third of the trace. A numerical range is for every force constant being 0.1 eV/Å² stiffer or softer, and a permittivity is given as over a value where a direction that carries a dipole is too flat to resolve. The permittivity between two fields is the change in electric displacement over the change in field, each applied to the relaxed cell. An axis's soft mode is the lowest transverse vibration that gives at least a tenth of the ions' permittivity along it, or else the one that gives most. Where several give about a tenth, a slight change in the forces can change which that is. A negative frequency is an imaginary one. A polar distortion is one that allows a polarisation which the ions on their ideal sites wouldn't, and may be only a dopant's off-centring. Shifts are from the nearest ideal sites, less the anions' mean shift. Their polarisation has no part from the electrons, and includes that of the atoms that move around a dopant or vacancy, which isn't ferroelectricity. Space groups hold within 0.012 Å, and coordinations are Hoppe's effective ones. A cell's framework is the bonds of the cations on Al's sites, up to 1.3 times each one's mean length. The cell counts as its phase while it keeps most of the ideal framework's bonds, gains few others, and keeps roughly its shape, so it may be tilted, distorted, or rebuilt around a dopant.", "known_errors": ["Against measurements, where the first method is judged by marks that were set beforehand. In these checks alone, a cell with any polar distortion counts as having a 1/ε of 0, since none of the measured crystals is ferroelectric.", "1/ε of zirconates, hafnates, scandates and like perovskites at room temperature, in r²SCAN+rVV10, PBEsol and the LDA: 22 values are off by a mean 10%, 13% and 11%, or with signs −2.5%, −8% and −2.3% (mark 20%). That passes.", "1/ε between undoped oxides or their axes, in r²SCAN+rVV10, PBEsol and the LDA: 20 changes are off by 23%, 24% and 26% of their mean size (mark 50%); the sign is right in 20, 20 and 20 of 20 (mark 80%). That passes. Scored again afterwards, with each polar cell's own permittivity: 20 changes are off by 24%, 26% and 26% of their mean size; the sign is right in 20, 19 and 20 of 20.", "The permittivity in a field has no check against measurements for such oxides.", "Undoped oxides' soft modes at room temperature, in r²SCAN+rVV10, PBEsol and the LDA: 11 values are off by a mean 17%, 27% and 15%, or with signs −14%, −27% and −9% (mark 15%). That misses.", "Undoped oxides' lattice constants at room temperature, in r²SCAN+rVV10, PBEsol and the LDA: 12 values are off by a mean 0.2%, 0.3% and 1.2%, or with signs −0.2%, −0.3% and −1.2% (mark 0.5%). That passes.", "Undoped oxides' optical permittivity, which for the first method is PBEsol's on its structure, in r²SCAN+rVV10, PBEsol and the LDA: 7 values are off by a mean 15%, 16% and 15%, or with signs 15%, 16% and 15% (mark 10%). That misses.", "Undoped oxides' gaps, mostly optical ones, in HSE06, the dielectric-dependent hybrid, r²SCAN+rVV10, PBEsol and the LDA: 18 values are off by a mean 8%, 6%, 29%, 42% and 40%, or with signs −2.6%, 3.0%, −29%, −42% and −40% (mark 10%); 11 changes are off by 38%, 20%, 38%, 48% and 43% of their mean size (mark 50%); the sign is right in 10, 11, 10, 9 and 10 of 11 (mark 80%). That passes.", "A ferroelectric cell's permittivity is that of one frozen domain. So a dopant or strain that makes it more polar can lower it here, and yet raise it at room temperature, by bringing the Curie point nearer. No such permittivity has a check against measurements.", "A finer k-mesh moved a soft mode's force constant by up to 0.1 eV/Å² in rutile, anatase and SrTiO₃, which is about 3% of a permittivity of 100, and 30% of one of 1,000. Equivalent axes can differ by as much. Four cases were repeated whole on finer meshes, which moved their gaps by under 1%.", "In the first 63 repeats in Quantum ESPRESSO, with other potentials, PBEsol's 1/ε differed by a median 3%. Soft crystals differed more: KTaO₃'s permittivity was about 330 here and 2,500 there, and BaO's 109 and 75.", "The learned potential slightly favours polar forms. Of the first 135 cells that were searched again from another seed, two ended lower, by 1 and 4 meV per formula unit. "], "static_permittivity_along_a_b_c": {"r²SCAN+rVV10": [17.9, 17.9, 16.8], "PBEsol": [17.8, 17.8, 16.8], "LDA": [17.0, 17.0, 16.0]}, "mean_static_permittivity": {"r²SCAN+rVV10": 17.6, "PBEsol": 17.5, "LDA": 16.7}, "principal_static_permittivities": {"r²SCAN+rVV10": [16.8, 17.9, 18.0], "PBEsol": [16.8, 17.4, 18.3], "LDA": [16.0, 16.7, 17.3]}, "optical_permittivity_along_a_b_c": {"PBEsol on the r²SCAN+rVV10 structure": [4.36, 4.36, 4.23], "PBEsol": [4.33, 4.33, 4.2], "LDA": [4.32, 4.32, 4.18]}, "along b (the most polarisable axis in PBEsol)": {"static_permittivity's_numerical_range": {"r²SCAN+rVV10": [17.8, 18.1], "PBEsol": [17.7, 18.0], "LDA": [16.9, 17.1]}, "permittivity_between_fields_of_±1_MV_per_cm": {"r²SCAN+rVV10": 18.0, "PBEsol": 17.9, "LDA": 17.0}, "polarisation_gained_in_each_field_uC_per_cm2": {"r²SCAN+rVV10": [1.5, 1.5], "PBEsol": [1.49, 1.49], "LDA": [1.42, 1.42]}, "energy_stored_in_each_field_J_per_cm3": {"r²SCAN+rVV10": [0.75, 0.75], "PBEsol": [0.75, 0.75], "LDA": [0.71, 0.71]}}, "soft_mode_along_a_b_c_per_cm": {"r²SCAN+rVV10": [214, 214, 211], "PBEsol": [211, 211, 208], "LDA": [220, 220, 218]}, "its_share_of_the_ions'_permittivity": {"r²SCAN+rVV10": [0.31, 0.31, 0.65], "PBEsol": [0.32, 0.32, 0.63], "LDA": [0.31, 0.31, 0.62]}, "the_cell's_lowest_and_highest_optical_vibration_per_cm": {"PBEsol": [99, 728]}, "gap_eV": {"r²SCAN+rVV10": 5.87, "PBEsol": 5.39, "LDA": 5.36, "HSE06": 6.86, "dielectric-dependent hybrid": 7.46}, "dielectric-dependent_hybrid's_share_of_exact_exchange": 0.232, "space_group": {"r²SCAN+rVV10": "Pnma", "PBEsol": "Pnma", "LDA": "Pnma"}, "a_b_c_A": {"r²SCAN+rVV10": [3.712, 3.712, 3.703], "PBEsol": [3.719, 3.719, 3.704], "LDA": [3.687, 3.687, 3.673]}, "angles_deg": {"r²SCAN+rVV10": [90.0, 90.0, 90.8], "PBEsol": [90.0, 90.0, 91.1], "LDA": [90.0, 90.0, 91.0]}, "volume_per_formula_unit_A3": {"r²SCAN+rVV10": 51.02, "PBEsol": 51.23, "LDA": 49.93}, "mean_polar_shift_of_Al_along_a_b_c_A": {"r²SCAN+rVV10": [0.0, 0.0, 0.0], "PBEsol": [0.0, 0.0, 0.0], "LDA": [0.0, 0.0, 0.0]}, "mean_angle_at_the_anions_that_join_octahedra_deg": {"r²SCAN+rVV10": 155.4, "PBEsol": 154.1, "LDA": 154.5}, "what_explains_them_in_r²SCAN+rVV10": {"by_element": {"Gd": {"mean_bond_A": 2.412, "shortest_bond_A": 2.281, "coordination": 7.8, "largest_shift_A": 0.23, "mean_PBEsol_born_charge_along_a_b_c_e": [4.09, 4.09, 3.85]}, "Al": {"mean_bond_A": 1.898, "shortest_bond_A": 1.894, "coordination": 6.0, "largest_shift_A": 0.0, "mean_PBEsol_born_charge_along_a_b_c_e": [2.92, 2.92, 2.95]}, "O": {"largest_shift_A": 0.41, "mean_PBEsol_born_charge_along_a_b_c_e": [-2.34, -2.34, -2.27]}}, "framework's_bonds": {"ideal": 24, "lost": 0, "new": 0}, "valence_edge": {"over_the_mean_potential_at_the_oxygen_cores_eV": 121.69, "elements'_shares": {"O": 0.91, "Gd": 0.08}}, "conduction_edge": {"over_the_mean_potential_at_the_oxygen_cores_eV": 127.55, "elements'_shares": {"Gd": 0.83, "O": 0.17}}}, "r²SCAN+rVV10_structure": {"cell_A": [[3.687, 3.687, 0.0], [3.737, -3.737, 0.0], [0.0, 0.0, -7.406]], "fractional_positions": {"Gd": "0.9903 0.9583 0.5000; 0.0097 0.0417 0.0000; 0.5097 0.4583 0.5000; 0.4903 0.5417 0.0000", "Al": "0.0000 0.5000 0.7500; 0.0000 0.5000 0.2500; 0.5000 0.0000 0.7500; 0.5000 0.0000 0.2500", "O": "0.0761 0.5157 0.5000; 0.9239 0.4843 0.0000; 0.2861 0.2865 0.7905; 0.4239 0.0157 0.5000; 0.2861 0.2865 0.2095; 0.5761 0.9843 0.0000; 0.2139 0.7865 0.7905; 0.2139 0.7865 0.2095; 0.7861 0.2135 0.7095; 0.7139 0.7135 0.7095; 0.7861 0.2135 0.2905; 0.7139 0.7135 0.2905"}}, "run_times": ["a search with the learned potential PET-MAD, 3 runs (10 to 20 atoms): 29 to 68 s each on 16 vCPUs (AMD EPYC, Intel Xeon).", "PBEsol relaxation in VASP, 6 runs (10 to 20 atoms): 22 to 165 s each on 16 vCPUs (AMD EPYC, Intel Xeon).", "PBEsol forces on displaced atoms in VASP, 2 runs (20 atoms): 433 to 502 s each on 16 vCPUs (AMD EPYC).", "r²SCAN+rVV10 relaxation in VASP, 3 runs (10 to 20 atoms): 101 to 664 s each on 16 vCPUs (AMD EPYC).", "PBEsol permittivity and Born charges by perturbation theory in VASP, 2 runs (20 atoms): 297 to 316 s each on 16 vCPUs (AMD EPYC).", "r²SCAN+rVV10 forces on displaced atoms in VASP, 3 runs (20 atoms): 381 to 553 s each on 16 vCPUs (AMD EPYC, Intel Xeon).", "r²SCAN+rVV10 relaxation under constant forces in VASP (20 atoms): 456 s on 16 vCPUs (AMD EPYC).", "r²SCAN+rVV10 levels on a fine mesh in VASP (20 atoms): 199 s on 16 vCPUs (AMD EPYC).", "PBEsol relaxation under constant forces in VASP (20 atoms): 82 s on 16 vCPUs (AMD EPYC).", "PBEsol levels on a fine mesh in VASP, 4 runs (10 to 20 atoms): 44 to 122 s each on 16 vCPUs (AMD EPYC).", "LDA relaxation in VASP, 3 runs (10 to 20 atoms): 25 to 115 s each on 16 vCPUs (AMD EPYC).", "LDA forces on displaced atoms in VASP (20 atoms): 271 s on 16 vCPUs (AMD EPYC).", "LDA permittivity and Born charges by perturbation theory in VASP (20 atoms): 524 s on 16 vCPUs (AMD EPYC).", "LDA relaxation under constant forces in VASP (20 atoms): 66 s on 16 vCPUs (Intel Xeon).", "LDA levels on a fine mesh in VASP (20 atoms): 95 s on 16 vCPUs (AMD EPYC).", "HSE06 single point in VASP, 3 runs (10 to 20 atoms): 165 to 276 s each on 32 vCPUs (AMD EPYC).", "dielectric-dependent hybrid single point in VASP (20 atoms): 267 s on 32 vCPUs (AMD EPYC)."]}